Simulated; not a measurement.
{"material": "amorphous Ge₀.₇Si₀.₃O₂ on GaN", "family": "amorphous insulators on GaN and silicon carbide", "design": {"channel": "GaN", "host": "Ge", "guest": "Si", "share": 0.3, "nitrogen": 0}, "what": "one cell of amorphous Ge₀.₇Si₀.₃O₂", "formula": "Ge26O74Si11", "method": "Quenched from the melt with the learned potential PET-MAD, which also gave the vibrations, and relaxed with its cell in r²SCAN (our DFT code). The gap with vibrations is from one snapshot, so its difference from the gap at rest is noisy. A gap is at Γ. It passes over one filled level for every 20 anions, and up to as many empty ones that are spread over fewer than ten atoms. The optical permittivity is from r²SCAN in VASP.", "check_against_measurements": {"summary": "Barriers for holes were compared with 18 photoemission values from three groups, mostly of simple oxides on GaN. A change of insulator within one group's values was 0.63 eV off, against 1.03 eV for predicting no change, but among the metal oxides alone it was hardly better than predicting no change. Barriers for electrons failed the same check (1.6 eV off, no better than no change), and oxynitrides, the interface's own dipole and the other properties are unchecked.", "properties": {"barrier for holes": {"bar": "missed, with an error in a change of 0.63 eV, where 0.5 was allowed and predicting no change gives 1.03", "least_change_taken_as_resolved": "0.65 eV"}}, "failed": {"barrier for electrons": "an error in a change of 1.63 eV, against a bar of 0.50 and 1.60 for predicting no change"}}, "caveats": ["The hybrid's gaps of these glasses can miss those of real films by about 2 eV either way. Silica's is 9.9 eV against a measured 8.9 (Afanas'ev and Stesmans, 2000), and MgO's barriers on GaN are 2.3 eV for holes and 0.1 for electrons, against a measured 1.2 and 2.8 (Supardan and colleagues, 2019)."], "caution": "Some of these results are doubtful; see the notes after them.", "quench_ps": 14.1, "partly_crystallised": false, "density_g_cm3": 3.097, "optical_permittivity_zz": 2.369, "gap_ev": {"r2scan": 4.019, "hse06": 5.221, "dielectric_dependent_pbe0": 7.829, "dielectric_dependent_pbe0_with_vibrations": 7.391}, "cations": {"Ge": {"anions_around": 4.077, "median_bond_angstrom": 1.751}, "Si": {"anions_around": 4.0, "median_bond_angstrom": 1.631}}, "largest_force_left_ev_angstrom": 0.055, "structure_from_learned_potential": {"lattice_angstrom": [[12.195, 0.0, 0.0], [0.0, 12.195, 0.0], [0.0, 0.0, 12.195]], "sites_fractional": [["O", 0.4997, 0.0461, 0.6876], ["O", 0.5897, 0.4166, 0.5216], ["O", 0.9768, 0.9197, 0.2607], ["O", 0.3469, 0.5187, 0.4752], ["Ge", 0.7389, 0.6653, 0.3143], ["Ge", 0.0488, 0.9904, 0.5112], ["Ge", 0.2494, 0.6461, 0.7807], ["Ge", 0.693, 0.9497, 0.9903], ["O", 0.5555, 0.417, 0.2614], ["O", 0.6674, 0.6025, 0.4154], ["O", 0.0849, 0.4633, 0.5736], ["Ge", 0.58, 0.7613, 0.5926], ["O", 0.3043, 0.6859, 0.6536], ["O", 0.9375, 0.6857, 0.9387], ["O", 0.6314, 0.8504, 0.4929], ["Si", 0.6866, 0.2028, 0.6674], ["Ge", 0.5427, 0.0627, 0.8213], ["O", 0.7434, 0.5352, 0.797], ["O", 0.3824, 0.9331, 0.5252], ["Ge", 0.2469, 0.696, 0.1775], ["O", 0.5566, 0.9992, 0.3188], ["Ge", 0.9139, 0.135, 0.6704], ["O", 0.221, 0.1305, 0.853], ["Ge", 0.6993, 0.4011, 0.8122], ["O", 0.316, 0.9356, 0.7721], ["O", 0.3245, 0.9105, 0.3152], ["Ge", 0.6482, 0.9028, 0.3628], ["O", 0.9561, 0.8836, 0.4886], ["O", 0.4474, 0.561, 0.0909], ["O", 0.8456, 0.2056, 0.3572], ["O", 0.2087, 0.3078, 0.4917], ["O", 0.898, 0.1589, 0.8115], ["O", 0.794, 0.5267, 0.5874], ["Ge", 0.7027, 0.7457, 0.1221], ["O", 0.4493, 0.5129, 0.6985], ["O", 0.611, 0.9521, 0.8726], ["O", 0.4279, 0.2799, 0.4648], ["O", 0.6881, 0.7024, 0.6639], ["O", 0.3585, 0.4551, 0.9299], ["Ge", 0.9088, 0.8138, 0.9989], ["Si", 0.586, 0.3042, 0.1854], ["Si", 0.5558, 0.2915, 0.4882], ["O", 0.5545, 0.1771, 0.1974], ["O", 0.5001, 0.6628, 0.5288], ["O", 0.2998, 0.1018, 0.4076], ["O", 0.1195, 0.7053, 0.7969], ["O", 0.7754, 0.1135, 0.627], ["O", 0.4246, 0.0213, 0.1457], ["Si", 0.7784, 0.6105, 0.6903], ["O", 0.7176, 0.6128, 0.1805], ["Si", 0.1213, 0.4012, 0.4602], ["Ge", 0.2507, 0.223, 0.7494], ["O", 0.2304, 0.5038, 0.7547], ["O", 0.0193, 0.3434, 0.3977], ["O", 0.0074, 0.4966, 0.7976], ["O", 0.4999, 0.8245, 0.6906], ["O", 0.4366, 0.1004, 0.9058], ["Si", 0.2949, 0.9687, 0.4282], ["Ge", 0.1089, 0.4388, 0.7129], ["O", 0.7856, 0.4098, 0.3876], ["Si", 0.2935, 0.5262, 0.3523], ["Ge", 0.3941, 0.5904, 0.5899], ["Ge", 0.3084, 0.2084, 0.4994], ["O", 0.3513, 0.4522, 0.2558], ["O", 0.8191, 0.9016, 0.932], ["O", 0.0266, 0.8858, 0.0315], ["Si", 0.5443, 0.0458, 0.192], ["O", 0.1771, 0.9373, 0.4869], ["O", 0.4978, 0.3507, 0.0929], ["O", 0.6379, 0.2511, 0.3922], ["Ge", 0.3109, 0.0229, 0.8915], ["Ge", 0.8957, 0.8639, 0.361], ["O", 0.6402, 0.9825, 0.1239], ["O", 0.6524, 0.1636, 0.7962], ["Ge", 0.4105, 0.9343, 0.6644], ["O", 0.3384, 0.6603, 0.8944], ["O", 0.7202, 0.3031, 0.2023], ["O", 0.5622, 0.3912, 0.8466], ["Ge", 0.96, 0.2227, 0.4411], ["Ge", 0.0765, 0.883, 0.1662], ["O", 0.5822, 0.2128, 0.5918], ["Ge", 0.3118, 0.9352, 0.1594], ["Ge", 0.9917, 0.6404, 0.8142], ["Ge", 0.7803, 0.1836, 0.8907], ["O", 0.7367, 0.3234, 0.6937], ["O", 0.8409, 0.786, 0.1245], ["O", 0.893, 0.6729, 0.7155], ["O", 0.1687, 0.4848, 0.3699], ["Ge", 0.7092, 0.4836, 0.4827], ["O", 0.3382, 0.7943, 0.1318], ["O", 0.0112, 0.033, 0.6461], ["Si", 0.3481, 0.5709, 0.9966], ["O", 0.9438, 0.2459, 0.5836], ["O", 0.2915, 0.6496, 0.3057], ["O", 0.7673, 0.3245, 0.9155], ["O", 0.0368, 0.1042, 0.4241], ["Ge", 0.4267, 0.4212, 0.8077], ["O", 0.1141, 0.7467, 0.1949], ["O", 0.2826, 0.1494, 0.6286], ["O", 0.1292, 0.3001, 0.7395], ["O", 0.6374, 0.801, 0.0146], ["Si", 0.4574, 0.4543, 0.1738], ["O", 0.2777, 0.9499, 0.0037], ["O", 0.3717, 0.2995, 0.7596], ["Si", 0.7503, 0.2931, 0.332], ["O", 0.862, 0.722, 0.3583], ["O", 0.7811, 0.9505, 0.3554], ["O", 0.6542, 0.7838, 0.2693], ["O", 0.7445, 0.0978, 0.9928], ["O", 0.1757, 0.9816, 0.1839], ["O", 0.2414, 0.5924, 0.0746]]}, "structure_after_r2scan": {"lattice_angstrom": [[12.458, 0.258, 0.256], [0.258, 12.42, -0.236], [0.256, -0.236, 11.733]], "sites_fractional": [["O", 0.5126, 0.0373, 0.6829], ["O", 0.5843, 0.4183, 0.5104], ["O", 0.963, 0.928, 0.2517], ["O", 0.3487, 0.5129, 0.4755], ["Ge", 0.7441, 0.671, 0.3098], ["Ge", 0.05, 0.9914, 0.5041], ["Ge", 0.2385, 0.6425, 0.7798], ["Ge", 0.7041, 0.9616, 0.9929], ["O", 0.5513, 0.4109, 0.2537], ["O", 0.6716, 0.6025, 0.4064], ["O", 0.0755, 0.4471, 0.5756], ["Ge", 0.5771, 0.7522, 0.5979], ["O", 0.3016, 0.6864, 0.655], ["O", 0.9217, 0.6979, 0.9327], ["O", 0.6262, 0.8433, 0.5013], ["Si", 0.6789, 0.2101, 0.6652], ["Ge", 0.5549, 0.0605, 0.8197], ["O", 0.7402, 0.5351, 0.8007], ["O", 0.3861, 0.9288, 0.5269], ["Ge", 0.243, 0.6995, 0.1924], ["O", 0.5574, 0.0032, 0.3359], ["Ge", 0.9013, 0.1412, 0.6615], ["O", 0.241, 0.1512, 0.8727], ["Ge", 0.6904, 0.4083, 0.8161], ["O", 0.3199, 0.9537, 0.7769], ["O", 0.327, 0.8992, 0.3176], ["Ge", 0.6484, 0.9054, 0.3743], ["O", 0.9731, 0.879, 0.4782], ["O", 0.4416, 0.5504, 0.0839], ["O", 0.8559, 0.2062, 0.3345], ["O", 0.2152, 0.3013, 0.4859], ["O", 0.8832, 0.1687, 0.8087], ["O", 0.7832, 0.5154, 0.5793], ["Ge", 0.714, 0.7556, 0.1163], ["O", 0.4472, 0.5152, 0.6992], ["O", 0.6389, 0.9594, 0.8624], ["O", 0.4331, 0.2756, 0.454], ["O", 0.6852, 0.6961, 0.6664], ["O", 0.3413, 0.451, 0.9289], ["Ge", 0.918, 0.8246, 0.005], ["Si", 0.5793, 0.2926, 0.1794], ["Si", 0.5557, 0.2925, 0.4837], ["O", 0.5387, 0.1744, 0.2074], ["O", 0.5018, 0.6563, 0.5292], ["O", 0.3135, 0.0948, 0.404], ["O", 0.1077, 0.701, 0.7915], ["O", 0.7684, 0.121, 0.6156], ["O", 0.4318, 0.0046, 0.1559], ["Si", 0.774, 0.6019, 0.6871], ["O", 0.7296, 0.6231, 0.1673], ["Si", 0.1238, 0.3896, 0.4558], ["Ge", 0.262, 0.2299, 0.7559], ["O", 0.2279, 0.5038, 0.7413], ["O", 0.0319, 0.3308, 0.385], ["O", 0.0096, 0.4979, 0.8094], ["O", 0.4929, 0.8194, 0.7004], ["O", 0.4509, 0.0965, 0.9162], ["Si", 0.3001, 0.9675, 0.4334], ["Ge", 0.1101, 0.4355, 0.717], ["O", 0.7793, 0.4028, 0.3673], ["Si", 0.2914, 0.5208, 0.3535], ["Ge", 0.3947, 0.5898, 0.5889], ["Ge", 0.3187, 0.2062, 0.495], ["O", 0.3492, 0.4457, 0.2494], ["O", 0.8402, 0.9279, 0.9497], ["O", 0.0452, 0.8678, 0.0312], ["Si", 0.5416, 0.0436, 0.2043], ["O", 0.1833, 0.9501, 0.4982], ["O", 0.4969, 0.337, 0.0821], ["O", 0.6478, 0.2444, 0.3918], ["Ge", 0.3228, 0.0372, 0.9031], ["Ge", 0.8943, 0.8653, 0.36], ["O", 0.6459, 0.987, 0.1337], ["O", 0.6457, 0.1721, 0.7977], ["Ge", 0.4175, 0.9356, 0.668], ["O", 0.3222, 0.6533, 0.8975], ["O", 0.711, 0.2832, 0.1864], ["O", 0.5549, 0.406, 0.8523], ["Ge", 0.9627, 0.2196, 0.4253], ["Ge", 0.0803, 0.8856, 0.1745], ["O", 0.5732, 0.2232, 0.5962], ["Ge", 0.3136, 0.9311, 0.1642], ["Ge", 0.9835, 0.6387, 0.8091], ["Ge", 0.7668, 0.1949, 0.8956], ["O", 0.728, 0.3264, 0.6921], ["O", 0.8453, 0.7972, 0.1324], ["O", 0.8891, 0.6555, 0.7042], ["O", 0.1713, 0.4785, 0.3735], ["Ge", 0.7021, 0.4803, 0.469], ["O", 0.3255, 0.7895, 0.1256], ["O", 0.9984, 0.0374, 0.6413], ["Si", 0.3361, 0.5665, 0.0004], ["O", 0.9353, 0.2465, 0.5732], ["O", 0.2888, 0.6447, 0.3169], ["O", 0.7508, 0.3338, 0.9238], ["O", 0.0355, 0.0972, 0.4104], ["Ge", 0.4241, 0.4233, 0.8056], ["O", 0.1141, 0.7564, 0.2231], ["O", 0.2938, 0.1518, 0.6294], ["O", 0.1385, 0.3025, 0.75], ["O", 0.6591, 0.8127, 0.0039], ["Si", 0.4555, 0.4449, 0.1642], ["O", 0.2839, 0.9641, 0.0139], ["O", 0.3796, 0.3031, 0.75], ["Si", 0.7515, 0.2835, 0.3167], ["O", 0.8588, 0.7275, 0.3614], ["O", 0.7779, 0.95, 0.3771], ["O", 0.659, 0.7901, 0.2707], ["O", 0.7295, 0.1121, 0.999], ["O", 0.1759, 0.9782, 0.1998], ["O", 0.2348, 0.5916, 0.0896]]}, "notes_on_the_results": {"known_limit": "Against 12 measured cases on GaN and SiC, ten of this method's conduction edges were within about 0.8 eV, as often high as low. MgO's was about 3 eV too low, and that of an oxide of Al and Ti 1.5 eV too high. So a change in the barrier for electrons between insulators was no better than predicting none. "}, "run_times": ["r²SCAN and HSE06 on the channel's crystal in our DFT code (4 atoms): 11 s on 16 vCPUs (Intel Xeon).", "melt, quench and vibrations of the glass with PET-MAD, 6 runs (111 atoms): 1,515 to 1,641 s each on 4 vCPUs (AMD EPYC).", "r²SCAN relaxation of the glass in our DFT code, 6 runs (111 atoms): 100 to 684 s each on 16 vCPUs (AMD EPYC).", "levels of the glass in our DFT code, once with HSE06 and twice with dielectric-dependent PBE0, 6 runs (111 atoms): 326 to 715 s each on 16 vCPUs (AMD EPYC, Intel Xeon).", "melt and quench of the insulator on the channel with PET-MAD, 10 runs (297 atoms): 781 to 1,289 s each on 16 vCPUs (AMD EPYC, Intel Xeon).", "r²SCAN relaxation of the stack in our DFT code, 10 runs (387 atoms): 376 to 726 s each on 16 vCPUs (AMD EPYC)."]}